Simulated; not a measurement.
{"material": "SrZr₀.₂₅Ti₀.₇₅O₃/LaAl₀.₂₅Ga₀.₇₅O₃ on SrZr₀.₂₅Ti₀.₇₅O₃(001)", "family": "junctions of perovskite oxides", "design": {"substrate": "SrZr0.25Ti0.75O3", "face": "001", "first": "SrZr0.25Ti0.75O3", "second": "LaAl0.25Ga0.75O3"}, "junction": "SrZr₀.₂₅Ti₀.₇₅O₃/LaAl₀.₂₅Ga₀.₇₅O₃ on SrZr₀.₂₅Ti₀.₇₅O₃(001)", "structure": "perovskite", "substrate": "SrZr₀.₂₅Ti₀.₇₅O₃", "face": "(001)", "method": {"program": "dft", "version": "0.2.0 for most permittivities and relaxations of superlattices", "settings": "PAW at 520 eV. Each layer is relaxed in r²SCAN as a strained bulk crystal. Its band edges are those of a dielectric-dependent hybrid, which is PBE0 with its share of exact exchange set once to the inverse of the layer's electronic permittivity in r²SCAN. r²SCAN adds the shifts from a finer k-mesh and from spin–orbit coupling. The potentials at the atoms of an r²SCAN superlattice line up the two layers, whose middles are held while the interfaces relax, and the barriers are the mean of its two interfaces'."}, "check_against_measurements": {"summary": "The barrier for holes was compared with five measured junctions (Schafranek et al., 2011; Treske et al., 2015; Baniecki et al., 2017; Kim et al., 2019; Hoffmann et al., 2026), which are too few for a verdict. Two of the five are photoemission values that their authors think 0.3 and 0.4 eV too small, and two more junctions were left out since laboratories disagree. Its mean error was 0.58 eV in a value, more than the measured values' mean size of 0.34 eV, and 0.43 eV in a change between two junctions, which beats predicting no change (0.73 eV) only through one of the five. Two barriers calculated as 1.1 eV were measured as 0.16 and 0.30 eV, and one calculated as −0.54 eV as 0.15 eV. HSE06, which hadn't been chosen beforehand, did better on the same five, with 0.37 eV in a value and 0.16 eV in a change. The barrier for electrons did worse than predicting no change, with a mean error of 1.2 eV on six junctions, whose values were derived from valence offsets and gaps, or from tunnelling fits that their authors call underestimates (Kim et al., 2017 and 2019; Cho et al., 2021). Alloys and the gaps are unchecked.", "properties": {"barrier for holes": {"bar": "missed, with too few cases, an error in a change of 0.43 eV, against a bar of 0.35 and 0.73 for predicting no change, and an error in a value of 0.58 eV, against a bar of 0.17", "least_change_taken_as_resolved": "0.75 eV"}}, "failed": {"barrier for electrons": "an error in a change of 0.83 eV, against a bar of 0.13 and 0.27 for predicting no change"}}, "warnings": "An alloy is one small ordered cell, the interfaces are undoped, and the atoms don't vibrate. Whether a layer could be grown, or would relax its strain, separate or take another structure, is untested. Each bulk layer keeps a centre of inversion, so a ferroelectric is calculated unpolarised. The superlattice's free planes can polarise. In five junctions with a titanate, barring their moves in the plane changed the r²SCAN line-up by up to 0.05 eV. Relaxed in the DFT code's r²SCAN, eleven alloys' lattice constants lay from 0.1% below to 0.8% above the interpolated ones, so an alloy's strains can be out by that much. Two B cations in equal amounts are in rock-salt order, whose gap may be far from a random alloy's. The layers share an AO plane at one interface and a BO₂ plane at the other, and the barriers are the mean of the two. Those planes leave no charge even where the cations' valences differ, so any electron gas is left out.", "definitions": "The barrier for electrons is the second layer's conduction edge less the first's, and that for holes is the first's valence edge less the second's. Of the four methods, the last is the result, and the only one that the check against measurements speaks of. The substrate only sets the lattice in the plane. Strain is positive under tension, against a lattice that in an alloy is interpolated linearly between calculated ones.", "barriers_from_the_first_layer_into_the_second_eV": {"r²SCAN": {"electrons": 2.229, "holes": -0.245}, "HSE06": {"electrons": 2.059, "holes": -0.19}, "dielectric-dependent hybrid": {"electrons": 2.165, "holes": -0.037}, "that hybrid with spin–orbit coupling": {"electrons": 2.17, "holes": -0.037}}, "calculated_alignment": "between straddling and staggered, as one barrier is under 0.1 eV", "layers": [{"material": "SrZr₀.₂₅Ti₀.₇₅O₃", "is_an_ordered_model_of_an_alloy": true, "strains_along_the_cell_vectors_in_the_plane_percent": [0.0, 0.0], "principal_strains_in_the_plane_percent": [0.0, 0.0], "strain_along_the_growth_percent": 0.56, "mean_bonds_A": {"Zr–O": 2.072, "Ti–O": 1.97}, "mean_B_O_B_angles_degrees": {"in the plane": 166.5, "across the plane": 173.6}, "electronic_permittivity_r2scan": 5.23, "share_of_exact_exchange": 0.191, "orbitals_of_the_edges_r2scan": {"valence": {"O 2p": 0.996}, "conduction": {"Ti 3d": 0.996}}, "gap_eV": {"r²SCAN": 2.382, "HSE06": 3.475, "dielectric-dependent hybrid": 3.676, "that hybrid with spin–orbit coupling": 3.673}, "structure_before_relaxing_A": {"symbols": ["O", "O", "O", "O", "O", "O", "O", "O", "O", "O", "O", "O", "Zr", "Ti", "Ti", "Ti", "Sr", "Sr", "Sr", "Sr"], "cell": [[5.596, 0.0, 0.0], [0.0, 5.596, 0.0], [0.0, 0.0, 7.914]], "positions": [[1.2591, 1.5389, -0.197848], [4.0571, 1.2591, 0.197848], [1.5389, 4.3369, -0.197848], [4.3369, 4.0571, 0.197848], [0.279802, 0.0, 1.9785], [2.518198, 2.798, 1.9785], [1.2591, 1.5389, 4.154848], [4.0571, 1.2591, 3.759152], [1.5389, 4.3369, 4.154848], [4.3369, 4.0571, 3.759152], [-0.279802, 0.0, 5.9355], [3.077802, 2.798, 5.9355], [0.0, 0.0, 0.0], [2.798, 2.798, 0.0], [0.0, 0.0, 3.957], [2.798, 2.798, 3.957], [2.798, 0.0, 1.9785], [0.0, 2.798, 1.9785], [2.798, 0.0, 5.9355], [0.0, 2.798, 5.9355]]}, "structure_after_relaxing_A": {"symbols": ["O", "O", "O", "O", "O", "O", "O", "O", "O", "O", "O", "O", "Zr", "Ti", "Ti", "Ti", "Sr", "Sr", "Sr", "Sr"], "cell": [[5.596, 0.0, 0.0], [0.0, 5.596, 0.0], [0.003721, -0.018635, 7.958236]], "positions": [[1.195261, 1.680199, 7.882383], [3.896871, 1.190966, 0.072599], [1.70285, 4.386399, 7.885637], [4.40446, 3.897166, 0.075852], [0.115863, -4.1e-05, 2.061096], [2.692986, 2.800578, 2.010647], [1.452199, 1.340436, 4.052174], [4.248472, 1.44127, 3.905747], [1.351249, 4.136095, 4.052489], [4.147522, 4.236929, 3.906061], [5.483858, -0.018594, 5.89714], [2.906735, 2.776788, 5.947589], [-0.0, 0.0, 0.0], [2.798, 2.798, 0.0], [0.001861, -0.009317, 3.979118], [2.799861, 2.788683, 3.979118], [2.79242, -0.020629, 2.063256], [0.009687, 2.782025, 2.063856], [2.807301, 0.001994, 5.89498], [-0.005966, 2.79534, 5.89438]]}}, {"material": "LaAl₀.₂₅Ga₀.₇₅O₃", "is_an_ordered_model_of_an_alloy": true, "strains_along_the_cell_vectors_in_the_plane_percent": [2.27, 2.27], "principal_strains_in_the_plane_percent": [2.27, 2.27], "strain_along_the_growth_percent": -1.96, "mean_bonds_A": {"Al–O": 1.937, "Ga–O": 1.994}, "mean_B_O_B_angles_degrees": {"in the plane": 162.5, "across the plane": 157.1}, "electronic_permittivity_r2scan": 4.57, "share_of_exact_exchange": 0.219, "orbitals_of_the_edges_r2scan": {"valence": {"O 2p": 0.938, "La 5p": 0.013, "La 5d": 0.036, "La 4f": 0.009}, "conduction": {"O 2s": 0.094, "O 2p": 0.049, "Al 3s": 0.016, "Ga 4s": 0.132, "La 6s": 0.011, "La 5d": 0.62, "La 4f": 0.077}}, "gap_eV": {"r²SCAN": 4.365, "HSE06": 5.345, "dielectric-dependent hybrid": 5.804, "that hybrid with spin–orbit coupling": 5.806}, "structure_before_relaxing_A": {"symbols": ["O", "O", "O", "O", "O", "O", "O", "O", "O", "O", "O", "O", "Al", "Ga", "Ga", "Ga", "La", "La", "La", "La"], "cell": [[5.596, 0.0, 0.0], [0.0, 5.596, 0.0], [0.0, 0.0, 7.635648]], "positions": [[1.2591, 1.5389, -0.190881], [4.0571, 1.2591, 0.190881], [1.5389, 4.3369, -0.190881], [4.3369, 4.0571, 0.190881], [0.279815, 0.0, 1.908912], [2.518185, 2.798, 1.908912], [1.2591, 1.5389, 4.008705], [4.0571, 1.2591, 3.626943], [1.5389, 4.3369, 4.008705], [4.3369, 4.0571, 3.626943], [-0.279815, 0.0, 5.726736], [3.077815, 2.798, 5.726736], [0.0, 0.0, 0.0], [2.798, 2.798, 0.0], [0.0, 0.0, 3.817824], [2.798, 2.798, 3.817824], [2.798, 0.0, 1.908912], [0.0, 2.798, 1.908912], [2.798, 0.0, 5.726736], [0.0, 2.798, 5.726736]]}, "structure_after_relaxing_A": {"symbols": ["O", "O", "O", "O", "O", "O", "O", "O", "O", "O", "O", "O", "Al", "Ga", "Ga", "Ga", "La", "La", "La", "La"], "cell": [[5.596, 0.0, 0.0], [0.0, 5.596, 0.0], [0.004947, 0.028125, 7.587607]], "positions": [[1.323277, 1.454391, 7.320342], [4.174904, 1.316797, 0.264325], [1.426043, 4.307327, 7.323282], [4.27767, 4.169734, 0.267265], [0.377429, 0.052053, 1.85692], [2.412586, 2.851334, 1.887437], [1.267265, 1.551171, 4.065263], [4.064434, 1.272621, 3.519505], [1.536513, 4.351504, 4.068102], [4.333682, 4.072953, 3.522344], [5.223519, -0.023928, 5.730688], [3.188361, 2.772791, 5.70017], [-0.0, 0.0, 0.0], [2.798, 2.798, 0.0], [0.002474, 0.014062, 3.793804], [2.800474, 2.812062, 3.793804], [2.813431, -0.085773, 1.881927], [-0.023514, 2.707861, 1.88146], [2.787516, 0.113897, 5.70568], [0.028462, 2.916264, 5.706147]]}}], "superlattice": {"thicknesses_A": {"LaAl₀.₂₅Ga₀.₇₅O₃": 20.9, "SrZr₀.₂₅Ti₀.₇₅O₃": 25.9}, "atoms_held": [1, 3, 6, 8, 11, 14, 17, 20, 23, 26, 29, 31, 34, 36, 39, 42, 45, 48, 51, 53, 56, 59, 63, 66, 70, 73, 76, 79, 82, 85, 89, 92, 95, 98, 102, 105, 108, 111, 115, 118], "structure_before_relaxing_A": {"symbols": ["O", "O", "O", "O", "O", "O", "O", "O", "O", "O", "O", "O", "O", "O", "O", "O", "O", "O", "O", "O", "O", "O", "O", "O", "O", "O", "O", "O", "O", "O", "O", "O", "O", "Al", "Al", "Al", "Ga", "Ga", "Ga", "Ga", "Ga", "Ga", "Ga", "Ga", "La", "La", "La", "La", "La", "La", "La", "La", "La", "La", "La", "O", "O", "O", "O", "O", "O", "O", "O", "O", "O", "O", "O", "O", "O", "O", "O", "O", "O", "O", "O", "O", "O", "O", "O", "O", "O", "O", "O", "O", "O", "O", "O", "O", "O", "O", "O", "O", "O", "O", "Zr", "Zr", "Zr", "Ti", "Ti", "Ti", "Ti", "Ti", "Ti", "Ti", "Ti", "Ti", "Ti", "Sr", "Sr", "Sr", "Sr", "Sr", "Sr", "Sr", "Sr", "Sr", "Sr", "Sr", "Sr", "Sr"], "cell": [[5.596, 0.0, 0.0], [0.0, 5.596, 0.0], [0.025697, 0.01678, 46.730186]], "positions": [[1.344027, 1.443046, 46.462921], [1.323277, 1.454391, 7.320342], [1.328224, 1.482516, 14.907949], [4.179851, 1.344922, 7.851932], [4.184798, 1.373047, 15.439539], [1.446793, 4.295982, 46.465861], [1.426043, 4.307327, 7.323282], [1.43099, 4.335452, 14.910889], [4.282617, 4.197859, 7.854872], [4.287564, 4.225984, 15.442479], [0.377429, 0.052053, 1.85692], [0.382376, 0.080178, 9.444527], [0.387323, 0.108303, 17.032134], [2.412586, 2.851334, 1.887437], [2.417533, 2.879459, 9.475044], [2.42248, 2.907584, 17.062651], [1.267265, 1.551171, 4.065263], [1.272212, 1.579296, 11.65287], [1.277159, 1.607421, 19.240477], [4.064434, 1.272621, 3.519505], [4.069381, 1.300746, 11.107112], [4.074328, 1.328871, 18.694719], [1.536513, 4.351504, 4.068102], [1.54146, 4.379629, 11.655709], [1.546407, 4.407754, 19.243316], [4.333682, 4.072953, 3.522344], [4.338629, 4.101078, 11.109951], [4.343576, 4.129203, 18.697558], [5.223519, 5.572072, 5.730688], [5.228466, 5.600197, 13.318295], [3.188361, 2.772791, 5.70017], [3.193308, 2.800916, 13.287777], [3.198255, 2.829041, 20.875384], [-0.0, 0.0, -0.0], [0.004947, 0.028125, 7.587607], [0.009894, 0.05625, 15.175214], [2.802947, 2.826125, 7.587607], [2.807894, 2.85425, 15.175214], [0.002474, 0.014062, 3.793804], [0.007421, 0.042187, 11.381411], [0.012368, 0.070312, 18.969018], [2.800474, 2.812062, 3.793804], [2.805421, 2.840187, 11.381411], [2.810368, 2.868312, 18.969018], [2.813431, 5.510227, 1.881927], [2.818378, 5.538352, 9.469534], [2.823325, 5.566477, 17.057141], [5.572486, 2.707861, 1.88146], [5.577433, 2.735986, 9.469067], [5.58238, 2.764111, 17.056674], [2.787516, 0.113897, 5.70568], [2.792463, 0.142022, 13.293287], [0.028462, 2.916264, 5.706147], [0.033409, 2.944389, 13.293754], [0.038356, 2.972514, 20.881361], [1.206074, 1.771519, 22.779625], [1.209795, 1.752884, 30.737861], [1.213516, 1.734249, 38.696097], [3.911405, 1.263651, 22.928077], [3.915126, 1.245016, 30.886313], [3.918847, 1.226381, 38.844549], [3.896871, 1.190966, 0.072599], [1.713663, 4.477719, 22.782879], [1.717384, 4.459084, 30.741115], [1.721105, 4.440449, 38.699351], [4.418994, 3.969851, 22.93133], [4.422715, 3.951216, 30.889566], [4.426436, 3.932581, 38.847802], [4.40446, 3.897166, 0.075852], [0.130397, 0.072644, 24.916574], [0.134118, 0.054009, 32.87481], [0.137839, 0.035374, 40.833046], [2.70752, 2.873263, 24.866125], [2.711241, 2.854628, 32.824361], [2.714962, 2.835993, 40.782597], [1.466733, 1.413121, 26.907652], [1.470454, 1.394486, 34.865888], [1.474175, 1.375851, 42.824124], [4.263006, 1.513955, 26.761225], [4.266727, 1.49532, 34.719461], [4.270448, 1.476685, 42.677697], [1.365783, 4.20878, 26.907967], [1.369504, 4.190145, 34.866203], [1.373225, 4.17151, 42.824439], [4.162056, 4.309614, 26.761539], [4.165777, 4.290979, 34.719775], [4.169498, 4.272344, 42.678011], [5.494671, 0.072726, 20.794382], [5.498392, 0.054091, 28.752618], [5.502113, 0.035456, 36.710854], [5.505834, 0.016821, 44.66909], [2.921269, 2.849473, 28.803067], [2.92499, 2.830838, 36.761303], [2.928711, 2.812203, 44.719539], [0.014534, 0.072685, 22.855478], [0.018255, 0.05405, 30.813714], [0.021976, 0.035415, 38.77195], [2.812534, 2.870685, 22.855478], [2.816255, 2.85205, 30.813714], [2.819976, 2.833415, 38.77195], [2.798, 2.798, 0.0], [0.016395, 0.063368, 26.834596], [0.020116, 0.044733, 34.792832], [0.023837, 0.026098, 42.751068], [2.814395, 2.861368, 26.834596], [2.818116, 2.842733, 34.792832], [2.821837, 2.824098, 42.751068], [2.806954, 0.052056, 24.918734], [2.810675, 0.033421, 32.87697], [2.814396, 0.014786, 40.835206], [0.024221, 2.85471, 24.919334], [0.027942, 2.836075, 32.87757], [0.031663, 2.81744, 40.835806], [2.818114, 0.093314, 20.792222], [2.821835, 0.074679, 28.750458], [2.825556, 0.056044, 36.708694], [2.829277, 0.037409, 44.66693], [5.604568, 2.868025, 28.749858], [5.608289, 2.84939, 36.708094], [5.61201, 2.830755, 44.66633]]}, "structure_after_relaxing_A": {"symbols": ["O", "O", "O", "O", "O", "O", "O", "O", "O", "O", "O", "O", "O", "O", "O", "O", "O", "O", "O", "O", "O", "O", "O", "O", "O", "O", "O", "O", "O", "O", "O", "O", "O", "Al", "Al", "Al", "Ga", "Ga", "Ga", "Ga", "Ga", "Ga", "Ga", "Ga", "La", "La", "La", "La", "La", "La", "La", "La", "La", "La", "La", "O", "O", "O", "O", "O", "O", "O", "O", "O", "O", "O", "O", "O", "O", "O", "O", "O", "O", "O", "O", "O", "O", "O", "O", "O", "O", "O", "O", "O", "O", "O", "O", "O", "O", "O", "O", "O", "O", "O", "Zr", "Zr", "Zr", "Ti", "Ti", "Ti", "Ti", "Ti", "Ti", "Ti", "Ti", "Ti", "Ti", "Sr", "Sr", "Sr", "Sr", "Sr", "Sr", "Sr", "Sr", "Sr", "Sr", "Sr", "Sr", "Sr"], "cell": [[5.596, 0.0, 0.0], [0.0, 5.596, 0.0], [0.025697, 0.01678, 46.730186]], "positions": [[1.467229, 1.365836, 46.531041], [1.323277, 1.454391, 7.320342], [1.326045, 1.483211, 14.895033], [4.179851, 1.344922, 7.851932], [4.188749, 1.379939, 15.432737], [1.38835, 4.178108, 46.541532], [1.426043, 4.307327, 7.323282], [1.42647, 4.335736, 14.912384], [4.282617, 4.197859, 7.854872], [4.276972, 4.241921, 15.441247], [0.320987, 0.046588, 1.807383], [0.382376, 0.080178, 9.444527], [0.383116, 0.105938, 17.013494], [2.492088, 2.833978, 1.844297], [2.417533, 2.879459, 9.475044], [2.429683, 2.868458, 17.044698], [1.216374, 1.601709, 4.003906], [1.272212, 1.579296, 11.65287], [1.303819, 1.571824, 19.206504], [4.009029, 1.219881, 3.500877], [4.069381, 1.300746, 11.107112], [4.146909, 1.417994, 18.712796], [1.583828, 4.40098, 4.001058], [1.54146, 4.379629, 11.655709], [1.443508, 4.298403, 19.180459], [4.386724, 4.019629, 3.50256], [4.338629, 4.101078, 11.109951], [4.267694, 4.184444, 18.687918], [5.232824, 5.565837, 5.711444], [5.228466, 5.600197, 13.318295], [3.175176, 2.769693, 5.683203], [3.193308, 2.800916, 13.287777], [3.140369, 2.852875, 20.944082], [0.01011, -0.036164, -0.073616], [0.004947, 0.028125, 7.587607], [0.008057, 0.067545, 15.165623], [2.802947, 2.826125, 7.587607], [2.810199, 2.861855, 15.17125], [-0.011028, 0.021227, 3.756658], [0.007421, 0.042187, 11.381411], [0.019804, 0.073916, 18.923106], [2.808605, 2.815733, 3.76712], [2.805421, 2.840187, 11.381411], [2.793888, 2.868005, 18.963235], [2.794008, 5.52288, 1.808379], [2.818378, 5.538352, 9.469534], [2.829405, 5.605776, 17.063709], [5.58427, 2.731899, 1.810401], [5.577433, 2.735986, 9.469067], [5.593696, 2.805176, 17.045653], [2.784145, 0.127524, 5.686099], [2.792463, 0.142022, 13.293287], [0.028214, 2.932268, 5.687545], [0.033409, 2.944389, 13.293754], [0.016706, 2.964751, 20.763551], [1.183852, 1.772448, 22.64173], [1.209795, 1.752884, 30.737861], [1.214298, 1.729289, 38.689059], [3.89561, 1.250514, 23.059436], [3.915126, 1.245016, 30.886313], [3.914718, 1.222508, 38.866676], [4.237707, 1.407361, 0.139105], [1.667365, 4.433464, 22.726454], [1.717384, 4.459084, 30.741115], [1.719433, 4.429982, 38.698026], [4.419512, 3.958495, 23.061715], [4.422715, 3.951216, 30.889566], [4.419334, 3.926054, 38.876378], [4.201463, 4.226953, 0.153915], [0.220539, 0.131779, 24.933031], [0.134118, 0.054009, 32.87481], [0.167015, 0.055881, 40.869969], [2.618271, 2.880341, 24.885918], [2.711241, 2.854628, 32.824361], [2.683001, 2.83862, 40.808485], [1.461729, 1.448627, 26.966854], [1.470454, 1.394486, 34.865888], [1.465713, 1.418905, 42.904516], [4.231332, 1.516008, 26.743864], [4.266727, 1.49532, 34.719461], [4.238883, 1.472706, 42.686135], [1.372033, 4.244678, 26.950245], [1.369504, 4.190145, 34.866203], [1.383596, 4.205839, 42.898618], [4.196281, 4.310224, 26.729751], [4.165777, 4.290979, 34.719775], [4.195966, 4.270181, 42.682369], [5.318638, -0.012721, 20.853585], [5.470862, 0.081817, 28.755545], [5.502113, 0.035456, 36.710854], [5.447348, 0.027052, 44.767993], [2.944845, 2.871415, 28.812179], [2.92499, 2.830838, 36.761303], [3.014408, 2.842535, 44.731725], [-0.002714, 0.082514, 22.869788], [0.018255, 0.05405, 30.813714], [0.023275, 0.024007, 38.812507], [2.841173, 2.873659, 22.871833], [2.816255, 2.85205, 30.813714], [2.813804, 2.820675, 38.755433], [2.749964, 2.759952, -0.124251], [0.020147, -0.038342, 26.842639], [0.020116, 0.044733, 34.792832], [0.007823, -0.082462, 42.862823], [2.806122, 2.756969, 26.844985], [2.818116, 2.842733, 34.792832], [2.820544, 2.71563, 42.727624], [2.80487, -0.01788, 24.951163], [2.810675, 0.033421, 32.87697], [2.8129, -0.045579, 40.858857], [0.029688, 2.797878, 24.949629], [0.027942, 2.836075, 32.87757], [0.026329, 2.769166, 40.863367], [2.78864, 0.156822, 20.806137], [2.828698, 0.034122, 28.766678], [2.825556, 0.056044, 36.708694], [2.816825, -0.051482, 44.723003], [5.594027, 2.829819, 28.765588], [5.608289, 2.84939, 36.708094], [5.611585, 2.752613, 44.728578]]}}, "run_times": ["r²SCAN relaxation of a strained layer in the DFT code, 4 runs (20 atoms): 35 to 153 s each on 16 vCPUs (AMD EPYC, Intel Xeon).", "r²SCAN bands and permittivity of a strained layer in the DFT code, 2 runs (20 atoms): 90 to 179 s each on 16 vCPUs (AMD EPYC, Intel Xeon).", "r²SCAN, HSE06, dielectric-dependent hybrid and spin–orbit levels of a strained layer in the DFT code, 2 runs (20 atoms): 234 to 362 s each on 16 vCPUs (Intel Xeon).", "r²SCAN relaxation of the superlattice (120 atoms): 533 s on 16 vCPUs (Intel Xeon)."]}